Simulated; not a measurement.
{"film": "amorphous In–Ga–Zn oxide (In:Ga:Zn = 1:1:2)", "defect": "an oxygen vacancy", "method": "Plane-wave PAW DFT in VASP 6.6.1, with the potentials In_d, Ga_d_GW, Zn, O and H, at 450 eV, in a periodic amorphous cell of about 72 metal atoms, made self-consistent at the one k-point (¼, ¼, ¼). Each run begins with a rough one in PBEsol, which in a charged cell gives a BRMIX warning, as it starts from neutral atoms. Every run is a single point at a structure that r²SCAN relaxed in our DFT code, in a cell that a learned potential had quenched. A defect's structure is a minimum from a search about one site. It needn't be the lowest there, nor its charge the stable one. The cell has one defect for about 100 O, and a uniform background cancels any charge. Its O are matched to the perfect film's by the least movement, which also names any vacant site, and a distance from the defect is from the nearest of that site and its H. r²SCAN and LAK are meta-GGAs, and HSE06 is a screened hybrid. A shift is a core electron's binding energy, as XPS sees it, less its element's mean in the perfect cell. An initial-state shift has no hole, and is that of the depth of r²SCAN's 1s level, for the metals too. A shift with the hole comes from the cost in total energy of taking an electron from one atom's O 1s, In 3d, Ga 2p or Zn 2p shell and out of the cell, while the valence electrons relax, without spin, and the atoms and the other core electrons are held. That cost less the 1s level's depth is set against its mean over eight O, or two atoms of that metal, drawn at random from the perfect cell, and the difference is added to the initial-state shift. A defect's cell is aligned with the perfect one on the levels of the half of the atoms that lie furthest from the defect. The atoms described are any hydroxyl's O, the nearest metal to any H on metal and, where electrons are trapped, the nearby metal or pair of metals whose spheres gain most s electrons in r²SCAN. Beside an H, those must also match the metals that hold the electrons in our DFT code. If that leaves no O or no metal, the most changed one is added, which is that within 4 Å whose 1s level the defect moves most, up or down. In, Ga and Zn count as bonded to O within 2.65, 2.35 and 2.5 Å, and to H within 2.45, 2.2 and 2.25, and H to O within 1.3.", "film's_making": "The film is modelled by 8 cubic, periodic and stoichiometric cells of 162 atoms, with no surface and no hydrogen of their own. A learned potential cooled each from a melt, at 30 K/ps from 1,900 to 700 K, at no pressure. Most compositions were cooled more slowly, but those like this one then tend to crystallise. r²SCAN relaxed the cells to zero pressure, though a cube keeps a shear stress of about 1 GPa, and aged them: it put a vacancy (neutral, and +2) or a proton at each O, or a hydride beside each metal atom, relaxed, undid that and relaxed again, and kept any form that was over 0.04 eV lower with no O–O or metal–metal bond. A wider search can still find lower ones. A sputtered or ALD film isn't made so, and its structure may differ.", "known_errors": "An initial-state shift can have the wrong sign beside a defect: in our first 450 or so defects, r²SCAN's hole added 0.4 to 1.0 eV at a hydroxyl, and took 0.3 to 1.0 eV from a metal with trapped electrons, 0.2 ± 0.1 from a hydride's metal and 0.1 ± 0.2 from an O beside a vacancy. Beside a charged defect that was alone, with no free carriers, the shifts would be roughly 0.2 eV higher for each positive charge and lower for each negative one, which can be 100% of them, and that isn't added. The few drawn atoms leave the zero of the shifts with a hole unsure by about 0.04 eV, or 8% of a shift of 0.5 eV. In five defects' cells, a cutoff of 600 eV or four k-points moved r²SCAN's shifts by at most 0.01 eV, or 2% of their mean size. Between gases, such shifts were within about 5% of those of PySCF with all electrons, though each metal had only two or three gases. No larger cell was tried, and no second code has repeated a film.", "lab_check": "Against hydroxyls' measured O 1s shifts in eight crystalline hydroxides and oxyhydroxides, r²SCAN's were 14% (0.16 eV) off on average, mostly too small, which passes our bar of 25%. LAK's and HSE06's were 12% off. In amorphous InGaZnO₄, ZnGa₂O₄ and ZnAl₂O₄, seven separations of O 1s from a metal's line, less the same in that metal's own oxide, were 92% (0.23 eV) off in r²SCAN, which misses that bar, though the sources themselves scatter by 0.1 to 0.3 eV. The shifts of metal–metal bonds in GaSe and InSe had the right sign and were 33% too small, but are too few for a test. No shift at a vacancy or a hydride was checked.", "series": "XPS shifts: oxygen vacancies in amorphous In–Ga–Zn oxide (In:Ga:Zn = 1:1:2)", "cell": {"name": "cell 1, site 81", "atoms_with_no_defect": "In18 Ga18 Zn36 O90", "side_Å": 12.81, "film's_density_g/cm³": 5.67}, "charge": "+2", "metals_about_the_vacant_site_in_the_perfect_film": "GaZn2", "atoms_within_4_Å_of_the_defect_or_described_below,_by_their_numbers_in_this_cell,_xyz_in_Å": "the vacant site: 0.00 0.00 0.00; Zn 62: 1.21 0.09 -1.52; Zn 53: -1.95 -0.46 -0.63; O 147: -0.50 -0.36 -2.15; O 92: 0.40 -0.17 2.36; Ga 21: 1.64 -1.28 1.62; O 116: -0.08 2.41 -1.23; O 118: 2.83 -0.24 0.61; O 132: -2.53 -0.10 1.46; O 117: 1.77 -1.83 -1.60; O 98: -2.03 -2.34 -0.14; Ga 23: -1.33 -0.55 2.79; Zn 61: -0.13 3.11 0.55; O 90: 0.90 -2.90 1.25; O 157: 2.63 1.27 -1.88; O 102: -0.43 2.68 2.37; Zn 37: 1.77 2.95 -1.54; In 14: -0.05 -2.23 -3.03; O 129: -3.18 0.01 -2.04", "about_this_form": ["The perfect film here is a lower form of the cell, to which the search for this defect led, though the drawn atoms are the first form's."], "atoms": [{"line": "O 1s of atom 147", "is": "the most changed O within 4 Å", "neighbours_(and_how_many_O_each_metal_has)": "Zn at 1.88 Å (3 O), Zn at 2.09 Å (4 O), In at 2.13 Å (5 O), In at 2.26 Å (6 O)", "from_the_defect_Å": 2.23, "in_the_perfect_film": "Zn at 1.90 Å (5 O), In at 2.04 Å (5 O), In at 2.09 Å (6 O)", "moved_from_there_Å": 1.33, "initial-state_shift_in_r²SCAN_eV": 0.29, "of_which_the_change_from_the_perfect_film_eV": 0.94, "shift_with_the_hole_eV": {"r²SCAN": 0.04, "LAK": 0.03, "HSE06": 0.06}}, {"line": "Zn 2p of atom 62", "is": "the most changed metal within 4 Å", "neighbours": "O at 1.88, 1.88 and 2.01 Å; nearest metal Zn at 2.91 Å", "from_the_defect_Å": 1.94, "in_the_perfect_film": "O at 1.89, 1.90, 1.96, 2.25 and 2.50 Å; nearest metal Zn at 2.82 Å", "moved_from_there_Å": 0.28, "initial-state_shift_in_r²SCAN_eV": 0.74, "of_which_the_change_from_the_perfect_film_eV": 1.37, "shift_with_the_hole_eV": {"r²SCAN": 0.61, "LAK": 0.6, "HSE06": 0.64}}], "other_atoms_within_4_Å": {"columns": "the atom (and its neighbours), its distance from the defect in Å, its initial-state shift in r²SCAN, and the change in that from the perfect film, in eV", "rows": ["Zn 53 (4 O) 2.10 0.41 0.63", "O 92 (InGa2) 2.40 0.13 0.38", "Ga 21 (4 O) 2.64 0.30 0.57", "O 116 (GaZn2, was GaZn3) 2.71 0.00 0.15", "O 118 (In2GaZn) 2.91 0.33 0.33", "O 132 (InGaZn2) 2.92 0.09 0.13", "O 117 (In3Zn) 3.01 -0.06 0.42", "O 98 (InGaZn) 3.10 -0.25 0.23", "Ga 23 (4 O) 3.14 0.14 0.22", "Zn 61 (4 O) 3.16 -0.09 -0.09", "O 90 (InGaZn) 3.29 0.20 0.24", "O 157 (Zn4) 3.48 0.51 0.36", "O 102 (In2Zn) 3.61 -0.50 -0.04", "Zn 37 (4 O) 3.77 0.31 0.07", "In 14 (5 O) 3.77 0.36 0.40", "O 129 (InZn3) 3.78 -0.29 -0.08"]}, "initial-state_shifts_in_r²SCAN_of_the_cell's_89_O": {"mean_change_from_the_perfect_film_of_the_11_within_4_Å_eV": 0.28, "greatest_eV": {"here": 0.9, "at_the_same_sites_in_the_perfect_film": 0.89}, "number_over_+0.8_eV": {"here": 3, "at_the_same_sites_in_the_perfect_film": 2}}, "rough_addition_to_the_shifts_beside_the_defect_if_it_were_alone,_with_no_background_or_free_carriers,_as_a_point_charge_in_the_film's_calculated_static_permittivity_eV": 0.46, "mean_seconds_for_one_hole_on_16_vCPUs,_with_the_last_two_starting_from_r²SCAN's_orbitals": {"the start in PBEsol": 225, "r²SCAN": 446, "LAK": 523, "HSE06": 2601}, "run_times": ["r²SCAN ground state, with core levels and field gradients, in VASP, 2 runs (161 to 162 atoms): 822 to 977 s each on 16 vCPUs (AMD EPYC).", "single points with a core hole in r²SCAN, then LAK, then HSE06, in VASP, 2 runs (161 atoms): 3,532 to 4,062 s each on 16 vCPUs (Intel Xeon).", "LAK ground state, with core levels and field gradients, in VASP (161 atoms): 668 s on 16 vCPUs (Intel Xeon).", "HSE06 ground state, with core levels and field gradients, in VASP (161 atoms): 3,479 s on 16 vCPUs (AMD EPYC)."]}